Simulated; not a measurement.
{"formula": "Cr2(SO4)3", "space_group": "P2_1/c", "property": "refractive index and optical absorption", "method": {"name": "r²SCAN+U by independent particles, moved to HSE06's gap, without excitons, local fields, phonons or spin–orbit coupling", "program": "dft", "known_error": "We have no test on magnets, and in our tests on 54 other crystals with direct gaps over 1.2 eV, it missed the refractive index measured below the gap by 3% on average."}, "notes": ["In a magnet one shift for all transitions is crude, and those within an ion's own shell, which colour many such crystals, are missing.", "The onsets share the error of HSE06's gap. In our tests on 44 magnetic insulators of 3d metals, HSE06 missed the measured gap, mostly an edge of absorption, by 0.7 eV on average, and was usually too wide.", "The remaining notes are on the crystal's structure and ground state.", "In our tests on oxides, the gap in r²SCAN with a U missed measured ones by 0.5 eV on average, and was about as often too wide as too narrow.", "r²SCAN+U can choose the wrong magnetic order, or give one to a crystal that really has none."], "caution": "The crystal's structure or ground state is in some doubt; see the notes after the results.", "structure": {"cell": {"a": 8.205, "b": 8.499, "c": 14.015, "beta": 124.85}, "sites": [["Cr", "4e", 0.1313, 0.0335, 0.3839], ["Cr", "4e", 0.3671, 0.0354, 0.1141], ["S", "4e", 0.0366, 0.6171, 0.6457], ["S", "4e", 0.2551, 0.1196, 0.6519], ["S", "4e", 0.4548, 0.7477, 0.9929], ["O", "4e", 0.0343, 0.7249, 0.1881], ["O", "4e", 0.1133, 0.5023, 0.7405], ["O", "4e", 0.1206, 0.0792, 0.686], ["O", "4e", 0.1566, 0.0906, 0.5273], ["O", "4e", 0.1692, 0.0742, 0.9486], ["O", "4e", 0.1678, 0.6145, 0.6051], ["O", "4e", 0.2611, 0.6731, 0.9462], ["O", "4e", 0.2986, 0.2109, 0.1764], ["O", "4e", 0.3865, 0.1318, 0.4409], ["O", "4e", 0.437, 0.023, 0.7185], ["O", "4e", 0.4546, 0.6875, 0.3947], ["O", "4e", 0.4863, 0.628, 0.5747]], "relaxed_in": "r²SCAN+U (U = 1 eV on Cr)", "starting_structure": "a calculated one from the Alexandria database"}, "values": {"refractive_index_at_long_wavelengths": 1.75, "electronic_permittivity": 3.06, "refractive_index_at_589_nm": 1.78, "refractive_index_at_589_nm_by_polarisation": {"nearly perpendicular to the ab plane": 1.77, "at 10° from a": 1.78, "along b": 1.78}, "birefringence_at_long_wavelengths": 0.01, "birefringence_at_589_nm": 0.012, "abbe_number": 38, "onset_of_direct_absorption_at_1_per_μm_eV": 4.79, "onset_above_band_gap_eV": 0.04, "onset_of_direct_absorption_at_10_per_μm_eV": 4.94, "direct_absorption_at_589_nm_per_μm": 0, "efficiency_of_an_ideal_solar_cell_0.5_μm_thick_by_direct_absorption_percent": 0.0}, "ground_state": {"method": "r²SCAN+U", "program": "dft", "energy_above_hull_meV_per_atom": 0, "magnetic_order": "antiferromagnetic", "kind_of_order_is_decided_in_this_method": false}, "notes_on_the_results": {"notes": ["Every transition is moved up by 1.54 eV, which makes the least direct gap 4.78 eV, as in HSE06. The band gap in HSE06 is 4.75 eV, and without phonons nothing is absorbed between the two.", "The transition across r²SCAN+U's least direct gap, at Γ, is weak: its Kane energy 2|p|²/m is 0.02 eV, as a mean over polarisations. Several states lie at each end, and the Kane energy is summed over those at one end. The first transition at that point whose mean Kane energy is 1 eV or more lies 2.22 eV higher.", "Some polarisation reaches 1 per μm at 4.78 eV, and at 4.87 eV all of them do, a spread of 0.08 eV. The first polarisation lies along a and the last nearly perpendicular to the ab plane, 88° apart.", "Up to 12 eV, the mean ε₂, smoothed by 0.1 eV, has peaks of 0.81 at 5.0 eV, 2.3 at 6.2 eV, 2.5 at 7.6 eV and 1.7 at 9.1 eV.", "The remaining notes are on the crystal's structure and ground state.", "The magnetic order is undecided, since the lowest states are too close to rank with confidence.", "The gap depends on the order: in r²SCAN+U and on the same k-points, another state, with a net moment of 6.0 μB per formula unit, has a gap that is 0.20 eV narrower."]}, "run_times": {"this_property": ["HSE06 single point with band energies (68 atoms, 8 k-points, bands at 4 k-points, spin-polarised): 1.7 min on 32 vCPUs (Intel Xeon).", "r²SCAN+U single point with independent-particle optics (68 atoms, 60 k-points, 457 bands, k·p interpolation between the k-points, spin-polarised): 17 min on 16 vCPUs (Intel Xeon).", "r²SCAN+U single point with independent-particle optics (68 atoms, 60 k-points, 1 k-point for the optics, 140 empty bands, spin-polarised): 16 min on 16 vCPUs (Intel Xeon).", "Together these used 9.7 vCPU-hours."]}}